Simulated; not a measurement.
{"formula": "Hf3Cu2Zn4", "space_group": "C2/m", "property": "orbital make-up of the electronic states", "method": {"name": "r²SCAN, with Löwdin's projections of the states", "program": "our DFT code", "known_error": "In our tests on 61 crystals, our DFT code and VASP agreed within 0.05 eV on a centre and 1 point on a share nine times in ten, but another choice of orbitals often changes a share by 10 to 60% of itself, and typically moves a centre by 0.1 eV, or by 0.3 for an early metal's d and 0.7 for a metal's p."}, "notes": ["Our DFT code projects the states on free atoms' orbitals, made orthogonal by Löwdin's method, and our own script averages over energy, so counts and shares are approximate.", "A shell's centre is the mean energy of the middle 80% of its filled states, over all its element's atoms, and its marks are the means around their 10% and 90% points. Its count includes its share of the bonds, so a formally empty shell has one too.", "In our tests against measurement (in arXiv:1505.05245 and arXiv:2007.11150), r²SCAN put the d states of Zn and Cd 1.6 to 3.2 eV too high.", "Energies are from the Fermi level, and states are counted down to −12 eV, or −17 for Hf 5d and Zn 3d. A shell may have gaps between its marks, so its centre is a mean and needn't be a level. Weight in a distant band can pull a mark far out, and the centre too.", "Densities of states are of both spins, and are converged to about 5%, except beside narrow peaks and in dips. Those at the Fermi level are averaged over about 0.1 eV, so beside a steep edge they take in its tail.", "The rest of the states lies in shells that aren't named, such as most elements' outer s, or in no orbital, as between the atoms. Most metals' empty p shells aren't projected on, so their neighbours' counts and shares take in part of that weight.", "These states are calculated without spin–orbit coupling, which would split Hf 5d."], "values": {"filled_shells": {"Hf 5d": {"electrons_per_atom": 3.5, "centre_eV": -2.18, "lower_mark_eV": -5.8, "upper_mark_eV": -0.3}, "Cu 3d": {"electrons_per_atom": 9.7, "centre_eV": -3.38, "lower_mark_eV": -4.1, "upper_mark_eV": -2.6}, "Zn 3d": {"electrons_per_atom": 9.9, "centre_eV": -7.39, "lower_mark_eV": -7.8, "upper_mark_eV": -6.9}}, "states_at_the_fermi_level_per_eV_per_atom": 0.75, "mean_states_per_eV_per_atom_in_ranges_from_the_fermi_level": {"−1.5 to 0 eV": 0.6, "−0.3 to 0 eV": 0.68, "0 to 0.3 eV": 0.75, "0 to 1.5 eV": 0.43}, "shares_at_the_fermi_level_percent": {"Hf 5d": 69, "Cu 3d": 6, "Zn 3d": 1, "the rest": 23}, "states_at_the_fermi_level_per_eV_per_atom_of_its_element": {"Hf 5d": 1.54, "Cu 3d": 0.21, "Zn 3d": 0.025}}, "structure": {"cell": {"a": 9.626, "b": 4.253, "c": 7.951, "beta": 117.82}, "sites": [["Hf", "2a", 0, 0, 0], ["Hf", "4i", 0.3273, 0, 0.343], ["Cu", "4i", 0.4022, 0, 0.7339], ["Zn", "4i", 0.0439, 0, 0.3778], ["Zn", "4i", 0.2798, 0, 0.9448]], "relaxed_in": "r²SCAN", "starting_structure": "a calculated one from the Alexandria database"}, "ground_state": {"method": "r²SCAN", "program": "our DFT code", "energy_above_hull_meV_per_atom": 51, "magnetic_order": "none"}, "notes_on_the_results": {"notes": ["Within 1.5 eV of the Fermi level the density of states, per eV and atom and averaged over about 0.1 eV, is highest (0.77) at +0.10 eV. It stays above half of that from −1.78 to +0.62 eV, which reaches beyond those 1.5 eV. Within 1.5 eV of the Fermi level it is lowest (0.27) at +1.35 eV."]}, "run_times": {"this_property": ["Our DFT code, r²SCAN single point with density of states (9 atoms, 9×9×9 k-mesh, 17×17×17 k-mesh for the density of states): 90 s on 16 vCPUs (AMD EPYC)."]}}